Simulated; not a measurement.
{"material": "amorphous SiO₂/largely crystalline HfO₂ with an oxide layer of 75% Sr and 25% Ge", "family": "dipole layers between amorphous silica and largely crystalline hafnia", "design": {"dopant": "Ge", "codopant": "Sr", "share": 75}, "added_cations_1e14_per_cm2": {"Ge": 1.81, "Sr": 5.44}, "method": "Learned potentials made this structure. NEP89 quenched the two films, and PET-MAD relaxed them, and then, with every mass set to 25 u, melted the middle of the stack at 5000 K, held it at 3200 K for 4.5 ps, cooled it to 1400 K in 9 ps and then to 100 K, and relaxed it. r²SCAN at 500 eV (PAW, Γ point, dipole correction) then relaxed it for up to 12 steps, towards 0.12 eV/Å. Atoms tagged 0 stayed where the potentials put them, and those tagged 2 moved as one body. The undoped stacks' and crystalline oxides' values were calculated beforehand in the DFT code, with the same PAW files. A threshold shift is the vacuum step of a blank, which is the same stack with a layer of HfO₂, less this stack's.", "check_against_measurements": "This method missed its check: for six elements, differences between mean shifts were 0.32 V off, where 0.25 was allowed and predicting no change gives 0.44. That supports a large change's direction, and not its size. The other quantities are unchecked. No measured shift was compared for Ge. Measured with Sr alone, in other stacks: the most negative of five caps of unknown dose (Kirsch et al., Applied Physics Letters, 2008), whose shifts were 0.25 to 0.6 V in size (Sivasubramani et al., VLSI Symposium 2007).", "limits": "There is no silicon channel, gate metal or fixed charge, and the layer was put at the interface by hand. The potentials have no explicit long-range electrostatics. PET-MAD's energies favour large dipoles more than r²SCAN's do, so it probably exaggerates differences between layers. The slab's free faces can set its gap. The melt's height is fixed by an assumed volume for each oxide, which the added thickness mostly repeats.", "note": "This is one small glass. Its step scatters from glass to glass by 0.6 to 1.2 V, depending on the layer, so only the mean of many is a prediction. A state's shares are as the DFT code divides it among the atoms, and another division would give other shares.", "zero_of_the_shifts": "The blank only adds HfO₂ to HfO₂, which should shift nothing, yet its vacuum step lies 0.26 ± 0.05 V from that of the stack with no layer, for an unknown cause. So the zero of these shifts is unsure by about that much, and those from the blank were mostly more negative than the measured ones.", "threshold_shift_of_all_cells_V": {"mean": -0.923, "standard_error": 0.083, "cells": 128, "mean_from_the_stack_with_no_layer": -0.659}, "r2SCAN": {"vacuum_step_hafnia_less_silica_eV": -0.548, "slab_gap_eV": 4.053, "highest_filled_state_shares": {"O": 0.95, "Si": 0.0, "Hf": 0.05, "Sr": 0.0, "Ge": 0.0}, "lowest_empty_state_shares": {"O": 0.63, "Si": 0.11, "Hf": 0.03, "Sr": 0.15, "Ge": 0.08}, "threshold_shift_V": -0.818, "largest_force_left_eV_per_angstrom": 0.113, "dopants": {"Ge": {"effective_coordination_number": 3.92, "oxygen_bond_angstrom": 1.769, "share_of_its_oxygens_on_Si": 0.14, "share_of_its_oxygens_on_Hf": 0.43}, "Sr": {"effective_coordination_number": 4.67, "oxygen_bond_angstrom": 2.537, "share_of_its_oxygens_on_Si": 0.55, "share_of_its_oxygens_on_Hf": 0.41}}, "Si_O_Si_bridges": 45, "oxygens_on_one_Si": 7, "O_O_bonds": 0}, "structure_from_the_learned_potentials": {"cell_angstrom": [10.5, 10.5, 29.0], "elements": "O O O O O Si Si O Si Si Si Si O O O O O O Si O O O Si O Si Si O Si Si O O O O O O Si O O O O Si O O O O Si Si Si O O O Si Si Si O O O O O O O Si O O O Si O O Si Si O O Hf O O O Hf Hf O O O O Hf O O Hf O O Hf O Hf O O O Hf O O O O O Hf Hf O O O O O O O Hf O O O O O O O Hf Hf Hf Hf O O O O O Hf O O Hf Hf O O Hf Hf O O Hf Hf O Hf Hf O O O Sr Sr Sr O O O O O O O Sr Ge Sr O O Ge Sr", "tags": "000111011101001011000011101100111010001100010100101011000010011110001111122112112121112111222211122221122222211211121122211122222212112112111221111111111111111111", "positions_angstrom": [[0.65, 7.372, 8.57], [7.923, 1.244, 8.798], [8.606, 9.774, 5.785], [0.901, 1.546, 11.103], [2.42, 9.842, 11.095], [7.508, 6.928, 9.975], [7.054, 9.508, 6.228], [6.065, 7.4, 10.486], [8.19, 2.874, 9.192], [4.762, 6.746, 11.317], [3.577, 5.791, 7.16], [4.739, 9.026, 13.494], [9.646, 9.429, 8.093], [1.666, 3.479, 5.233], [8.672, 8.071, 10.046], [0.365, 2.667, 7.331], [0.005, 3.463, 12.589], [1.537, 6.688, 10.836], [6.63, 6.561, 6.963], [2.725, 1.775, 6.855], [2.504, 6.864, 6.561], [7.392, 6.573, 8.408], [5.214, 2.927, 15.649], [3.524, 1.484, 10.633], [6.666, 2.172, 13.139], [6.426, 0.661, 8.536], [5.61, 0.217, 9.831], [7.041, 4.563, 11.43], [10.016, 9.482, 6.525], [9.395, 3.806, 5.46], [9.555, 2.977, 10.058], [8.104, 5.694, 10.874], [4.799, 10.147, 12.326], [0.58, 0.2, 6.342], [5.965, 1.821, 11.733], [1.262, 1.297, 7.344], [8.175, 3.65, 7.774], [7.003, 2.709, 5.534], [7.005, 3.549, 10.122], [3.781, 5.426, 11.017], [0.353, 3.848, 6.185], [1.536, 0.612, 8.773], [5.041, 6.431, 7.252], [5.988, 8.983, 14.493], [3.737, 4.37, 6.414], [2.093, 8.252, 10.714], [5.783, 1.675, 5.843], [3.136, 2.977, 5.849], [7.387, 3.661, 12.788], [4.432, 2.27, 5.116], [3.717, 2.47, 16.259], [7.929, 3.869, 6.187], [2.41, 5.42, 10.175], [2.096, 0.748, 10.337], [6.676, 9.743, 7.801], [6.801, 7.912, 6.058], [5.627, 1.62, 7.478], [6.175, 0.134, 5.402], [4.63, 7.504, 12.83], [0.434, 5.36, 6.801], [0.163, 8.031, 6.108], [10.059, 8.386, 9.255], [0.476, 8.889, 10.474], [5.419, 2.192, 14.171], [3.658, 7.869, 10.485], [0.928, 6.899, 7.014], [2.892, 5.455, 8.592], [7.207, 5.324, 6.076], [4.899, 0.761, 11.166], [0.347, 3.146, 11.086], [1.472, 4.097, 10.367], [3.273, 9.289, 14.267], [10.285, 2.586, 18.184], [1.576, 0.143, 21.871], [10.32, 8.248, 23.881], [3.142, 9.295, 19.601], [6.793, 7.808, 18.754], [3.323, 1.56, 22.354], [7.902, 1.254, 13.612], [10.415, 4.027, 19.75], [6.824, 0.19, 23.826], [5.1, 4.504, 15.362], [10.321, 6.808, 22.357], [5.186, 6.492, 18.281], [1.314, 7.155, 14.656], [8.622, 5.076, 19.729], [5.072, 7.923, 22.067], [3.35, 6.583, 20.105], [1.55, 0.064, 19.794], [5.062, 1.249, 18.362], [5.072, 9.396, 23.456], [8.583, 5.394, 21.872], [3.322, 0.19, 23.827], [8.569, 7.92, 22.07], [3.408, 2.598, 18.564], [3.308, 1.295, 20.242], [6.86, 4.014, 19.981], [6.818, 8.249, 23.884], [5.072, 2.674, 22.064], [6.824, 5.439, 23.826], [5.072, 4.146, 23.454], [1.604, 5.228, 19.677], [6.825, 6.514, 20.294], [10.325, 5.439, 23.831], [3.322, 5.441, 23.829], [3.323, 8.25, 23.882], [8.583, 0.143, 21.872], [1.575, 5.393, 21.872], [10.324, 0.188, 23.829], [10.121, 7.702, 18.33], [1.648, 1.284, 18.201], [8.573, 2.672, 22.069], [1.536, 6.725, 18.187], [8.302, 9.056, 18.146], [1.817, 3.916, 18.023], [1.572, 7.921, 22.07], [2.317, 9.12, 16.881], [3.49, 7.736, 18.267], [3.321, 6.811, 22.356], [6.82, 6.81, 22.357], [1.573, 9.396, 23.456], [6.568, 2.381, 16.4], [5.07, 3.764, 18.239], [10.29, 1.285, 20.161], [5.077, 0.147, 21.871], [10.324, 2.999, 23.878], [8.573, 9.394, 23.456], [6.821, 3.0, 23.88], [1.575, 2.671, 22.067], [1.575, 4.145, 23.456], [8.554, 10.451, 19.692], [3.325, 2.999, 23.881], [8.551, 3.746, 18.096], [5.089, 5.127, 19.777], [6.822, 1.562, 22.356], [10.301, 6.534, 20.172], [9.633, 9.081, 13.924], [8.576, 4.145, 23.456], [5.03, 10.358, 19.735], [6.909, 1.283, 20.157], [6.828, 2.572, 18.471], [10.324, 1.558, 22.354], [5.074, 5.396, 21.87], [3.317, 4.024, 20.052], [8.963, 6.244, 14.593], [9.286, 3.744, 14.552], [6.277, 6.372, 14.466], [2.705, 4.85, 15.929], [0.09, 2.505, 16.214], [10.48, 9.306, 19.494], [5.201, 8.982, 18.159], [8.455, 6.506, 18.276], [5.864, 5.49, 12.038], [3.704, 7.026, 16.157], [6.791, 9.265, 20.155], [1.92, 0.846, 15.829], [10.02, 7.609, 14.784], [9.424, 10.441, 12.081], [8.59, 1.217, 18.106], [10.091, 8.182, 16.431], [2.572, 8.142, 15.448], [7.694, 10.389, 15.752]]}, "structure_after_r2SCAN": {"cell_angstrom": [10.5, 10.5, 29.0], "elements": "O O O O O Si Si O Si Si Si Si O O O O O O Si O O O Si O Si Si O Si Si O O O O O O Si O O O O Si O O O O Si Si Si O O O Si Si Si O O O O O O O Si O O O Si O O Si Si O O Hf O O O Hf Hf O O O O Hf O O Hf O O Hf O Hf O O O Hf O O O O O Hf Hf O O O O O O O Hf O O O O O O O Hf Hf Hf Hf O O O O O Hf O O Hf Hf O O Hf Hf O O Hf Hf O Hf Hf O O O Sr Sr Sr O O O O O O O Sr Ge Sr O O Ge Sr", "tags": "000111011101001011000011101100111010001100010100101011000010011110001111122112112121112111222211122221122222211211121122211122222212112112111221111111111111111111", "positions_angstrom": [[0.65, 7.372, 8.57], [7.923, 1.244, 8.798], [8.606, 9.774, 5.785], [0.906, 1.585, 11.109], [2.427, 9.876, 11.077], [7.511, 6.974, 9.96], [7.054, 9.508, 6.228], [6.068, 7.458, 10.448], [8.183, 2.886, 9.187], [4.765, 6.777, 11.266], [3.577, 5.791, 7.16], [4.717, 9.08, 13.381], [9.646, 9.429, 8.093], [1.666, 3.479, 5.233], [8.671, 8.119, 10.035], [0.365, 2.667, 7.331], [-0.033, 3.553, 12.556], [1.539, 6.718, 10.83], [6.63, 6.561, 6.963], [2.725, 1.775, 6.855], [2.504, 6.864, 6.561], [7.392, 6.573, 8.408], [5.356, 3.042, 15.309], [3.514, 1.546, 10.625], [6.749, 2.169, 12.934], [6.426, 0.661, 8.536], [5.508, 0.175, 9.732], [7.059, 4.622, 11.373], [10.016, 9.482, 6.525], [9.395, 3.806, 5.46], [9.546, 2.96, 10.047], [8.13, 5.75, 10.847], [4.838, 10.196, 12.228], [0.58, 0.2, 6.342], [6.086, 1.795, 11.513], [1.262, 1.297, 7.344], [8.175, 3.65, 7.774], [7.003, 2.709, 5.534], [7.007, 3.629, 10.054], [3.769, 5.454, 11.008], [0.353, 3.848, 6.185], [1.536, 0.612, 8.773], [5.041, 6.431, 7.252], [5.943, 9.068, 14.402], [3.737, 4.37, 6.414], [2.1, 8.28, 10.697], [5.783, 1.675, 5.843], [3.136, 2.977, 5.849], [7.42, 3.676, 12.672], [4.432, 2.27, 5.116], [3.917, 2.533, 15.968], [7.929, 3.869, 6.187], [2.396, 5.443, 10.171], [2.095, 0.785, 10.336], [6.676, 9.743, 7.801], [6.801, 7.912, 6.058], [5.627, 1.62, 7.478], [6.175, 0.134, 5.402], [4.637, 7.552, 12.749], [0.434, 5.36, 6.801], [0.163, 8.031, 6.108], [10.068, 8.385, 9.247], [0.496, 8.916, 10.439], [5.463, 2.148, 13.914], [3.652, 7.888, 10.422], [0.928, 6.899, 7.014], [2.892, 5.455, 8.592], [7.207, 5.324, 6.076], [4.901, 0.796, 11.078], [0.332, 3.183, 11.082], [1.458, 4.12, 10.342], [3.213, 9.359, 14.032], [10.647, 2.729, 17.808], [1.9, 0.275, 21.407], [10.644, 8.38, 23.417], [3.478, 9.414, 19.156], [7.118, 7.953, 18.31], [3.648, 1.692, 21.89], [7.971, 1.247, 13.397], [10.714, 4.163, 19.353], [7.149, 0.322, 23.362], [5.093, 4.57, 14.934], [10.646, 6.94, 21.893], [5.542, 6.619, 17.757], [1.367, 7.158, 14.214], [8.943, 5.228, 19.275], [5.396, 8.055, 21.603], [3.697, 6.715, 19.623], [1.883, 0.154, 19.342], [5.433, 1.368, 17.892], [5.397, 9.528, 22.992], [8.908, 5.526, 21.407], [3.647, 0.322, 23.363], [8.894, 8.052, 21.605], [3.714, 2.722, 18.144], [3.642, 1.408, 19.778], [7.192, 4.157, 19.515], [7.143, 8.381, 23.42], [5.396, 2.806, 21.6], [7.148, 5.571, 23.362], [5.397, 4.277, 22.99], [1.916, 5.348, 19.251], [7.134, 6.645, 19.828], [10.65, 5.571, 23.367], [3.647, 5.573, 23.365], [3.648, 8.382, 23.418], [8.908, 0.275, 21.407], [1.899, 5.525, 21.408], [10.649, 0.32, 23.365], [10.461, 7.843, 17.919], [1.962, 1.39, 17.775], [8.897, 2.803, 21.605], [1.815, 6.812, 17.779], [8.611, 9.207, 17.682], [2.082, 4.012, 17.64], [1.896, 8.053, 21.606], [2.472, 9.176, 16.606], [3.802, 7.846, 17.818], [3.645, 6.942, 21.892], [7.144, 6.942, 21.893], [1.897, 9.527, 22.992], [6.843, 2.675, 15.937], [5.382, 3.887, 17.805], [10.611, 1.424, 19.688], [5.402, 0.279, 21.407], [10.649, 3.13, 23.414], [8.897, 9.526, 22.992], [7.145, 3.132, 23.416], [1.9, 2.803, 21.603], [1.899, 4.276, 22.992], [8.872, 10.601, 19.232], [3.649, 3.131, 23.416], [8.901, 3.905, 17.613], [5.41, 5.273, 19.302], [7.146, 1.693, 21.891], [10.605, 6.67, 19.733], [9.56, 9.04, 13.566], [8.9, 4.277, 22.992], [5.355, 10.49, 19.276], [7.235, 1.431, 19.708], [7.161, 2.732, 18.036], [10.648, 1.69, 21.89], [5.398, 5.528, 21.406], [3.641, 4.17, 19.61], [8.958, 6.294, 14.431], [9.202, 3.793, 14.582], [6.275, 6.521, 14.442], [2.683, 4.838, 15.401], [0.458, 2.689, 15.835], [10.776, 9.444, 19.078], [5.516, 9.113, 17.694], [8.79, 6.66, 17.83], [5.872, 5.531, 11.963], [3.753, 7.055, 15.751], [7.114, 9.405, 19.703], [2.163, 0.914, 15.43], [10.064, 7.623, 14.428], [9.311, 10.449, 11.805], [8.876, 1.37, 17.644], [10.452, 8.28, 16.008], [2.512, 8.149, 15.165], [7.671, 10.477, 15.514]]}, "run_times": ["melt and quench of 2 cells with the learned potential PET-MAD, 64 runs (162 atoms): 2,434 to 6,188 s each on 4 vCPUs (AMD EPYC, Intel Xeon).", "r²SCAN relaxation, 128 runs (162 atoms): 106 to 1,242 s each on 16 vCPUs (AMD EPYC, Intel Xeon).", "HSE06 single point, 4 runs (162 atoms): 413 to 866 s each on 16 vCPUs (AMD EPYC, Intel Xeon)."]}